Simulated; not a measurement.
{"formula": "Th2CH", "space_group": "P3m1", "property": "Bader charges", "method": {"name": "r²SCAN, with Bader's analysis of the density", "program": "our DFT code", "known_error": "In our tests on over 100 crystals, our DFT code's and VASP's mean charges of an element differed by 0.01 e in the median, and by about 0.3 e at most, in perchlorates, where our DFT code's match a calculation with all the electrons."}, "notes": ["Sites are numbered by element in the order of the structure's list, and are given only where an element's atoms differ by 0.05 e or more.", "A Bader charge is not an oxidation state: in a salt it's usually smaller, and in an alloy it also counts how the atoms share the space.", "Our own script averages the atoms' charges, and gives any maximum of the density on a bond between two like atoms of a non-metal or metalloid to those atoms.", "Electrons between the atoms, as in an electride, count as an atom's unless the density has a maximum there.", "The values leave out spin–orbit coupling.", "The remaining notes are on the crystal's structure and ground state.", "r²SCAN can give a metal moments that are too large, or that the real one lacks, and can choose the wrong order."], "caution": "The crystal's structure or ground state is in some doubt; see the notes after the results.", "values": {"mean_charges_e": {"Th": 1.45, "C": -2.1, "H": -0.81}, "charges_of_unlike_sites_e": {"Th1": 1.25, "Th2": 1.66}, "mean_basin_volumes_Å3": {"Th": 26.3, "C": 16.5, "H": 8.3}}, "structure": {"cell": {"a": 3.769, "c": 6.298}, "sites": [["Th", "1a", 0, 0, 0], ["Th", "1b", "1/3", "2/3", 0.4636], ["C", "1c", "2/3", "1/3", 0.2321], ["H", "1a", 0, 0, 0.617]], "relaxed_in": "r²SCAN", "starting_structure": "a calculated one, made by putting other elements into a structure from the Materials Project or the Crystallography Open Database and relaxing it with the learned potential PET-OMat"}, "ground_state": {"method": "r²SCAN", "program": "our DFT code", "energy_above_hull_meV_per_atom": 21, "magnetic_order": "ferromagnetic", "kind_of_order_is_decided_in_this_method": false}, "notes_on_the_results": {"notes": ["The remaining notes are on the crystal's structure and ground state.", "The magnetic order is undecided, since a rougher run with opposed spins, which are slight within the atomic spheres, ended near or below parallel spins and wasn't followed up."]}, "run_times": {"this_property": ["Our DFT code, r²SCAN single point with Bader charges (4 atoms, 3,300 k-points, spin-polarised): 26 s on 16 vCPUs (Intel Xeon)."]}}